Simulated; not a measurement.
{"formula": "MnZn2", "space_group": "P-62m", "property": "plasma frequency and Fermi velocity", "method": {"name": "r²SCAN", "program": "The DFT code and BoltzTraP2 26.3.1", "known_error": "In our tests on 28 metals, its plasma frequencies missed the measured ones by 13% in the median and were mostly too high, most of all in the magnets Fe and FeSn, at 1.7 and 2.6 times the measured."}, "notes": ["BoltzTraP2 interpolated the bands from 1105 irreducible k-points. The sums over the Fermi surface are at 300 K, without spin–orbit coupling. The plasma frequency is Drude's, unscreened. All electrons are taken to have one mean free path λ, which isn't calculated. Correlations that make electrons heavier are left out.", "These are the figures of the magnetic order that is given, and can change much with that order.", "The remaining notes are on the crystal's structure and ground state.", "A non-collinear magnetic order, of which none was calculated, may be lower.", "r²SCAN can give a metal moments that are too large, or that the real one lacks, and can choose the wrong order.", "r²SCAN's large moments on Mn made several metals' volumes over 5% too large in our tests."], "caution": "The crystal's structure or ground state is in some doubt; see the notes after the results.", "values": {"plasma_frequency_eV": 3.91, "rms_fermi_velocity_1e5_m_per_s": 4.95, "resistivity_times_mean_free_path_1e-16_ohm_m2": 17.8, "lowest_plasma_frequency_eV": 3.72, "highest_plasma_frequency_eV": 4.27, "resistivity_times_mean_free_path_along_best_axis_1e-16_ohm_m2": 15.1, "resistivity_times_mean_free_path_along_worst_axis_1e-16_ohm_m2": 19.5}, "structure": {"cell": {"a": 7.32, "c": 2.743}, "sites": [["Mn", "3f", 0.3577, 0, 0], ["Zn", "1a", 0, 0, 0], ["Zn", "2d", "1/3", "2/3", 0.5], ["Zn", "3g", 0.692, 0, 0.5]], "relaxed_in": "r²SCAN", "starting_structure": "a calculated one from the Alexandria database"}, "ground_state": {"method": "r²SCAN", "program": "dft", "energy_above_hull_meV_per_atom": 5, "magnetic_order": "antiferromagnetic"}, "notes_on_the_results": {"notes": ["The plasma frequency is 3.72 eV in the ab plane and 4.27 along c, with a root mean square of 3.91. On their own k-mesh, these sums have 0.34 states per eV and atom at the Fermi level.", "The resistivity times λ is 19.5 × 10⁻¹⁶ Ω m² in the ab plane and 15.1 along c, with a harmonic mean of 17.8.", "The remaining notes are on the crystal's structure and ground state.", "Another structure of this formula, one built by analogy with a form of MnBe₂, in space group P6_3/mmc, lies 5 meV per atom below the crystal.", "Against the structure on which the magnetic orders were first compared, the lowest one's relaxation strains the crystal by up to 1.8% and shifts atoms by up to 0.06 Å."]}, "run_times": {"this_property": ["r²SCAN single point with band energies, 10 runs (18 atoms, 432 k-points, spin-polarised): from 24 s (bands at 40 k-points) to 2.6 min (bands at 552 k-points) on 16 vCPUs (AMD EPYC), summing to 17 min.", "BoltzTraP2, band interpolation and Boltzmann transport, 5 runs (18 atoms, 14 bands): from 6 s (40 irreducible k-points) to 17 s (1,105 irreducible k-points) on 4 vCPUs (Intel Xeon), summing to 46 s.", "Together these used 4.6 vCPU-hours."]}}